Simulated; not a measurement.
{"formula": "BaTiO3", "space_group": "Pm-3m", "property": "relaxed structure and ground state", "method": {"name": "AM05", "program": "VASP 6.6.1", "in_general": "The crystal is relaxed with density functional theory in VASP, a plane-wave PAW code, using AM05, a GGA functional, with spin. DFT starts from a learned potential's guess (PET-MAD or PET-OMat) where that lies near the starting structure, and from the starting structure too where the guess goes far. A few collinear magnetic orders are tried wherever a moment survives, and the relaxation keeps the starting symmetry unless such an order lowers it. All this is at 0 K, for perfectly ordered crystals, without zero-point energy, spin–orbit coupling, a Hubbard U or long-range dispersion forces. VASP gives the energies, forces and stresses, and our own optimiser moves the atoms and the cell, with the stress corrected for the finite cutoff."}, "structure": {"cell": {"a": 3.976}, "sites": [["Ba", "1a", 0, 0, 0], ["Ti", "1b", 0.5, 0.5, 0.5], ["O", "3c", 0, 0.5, 0.5]], "relaxed_in": "AM05", "starting_structure": "a calculated one from the Materials Project", "before_relaxation": {"space_group": "Pm-3m", "cell": {"a": 3.993}, "sites": [["Ba", "1a", 0, 0, 0], ["Ti", "1b", 0.5, 0.5, 0.5], ["O", "3c", 0, 0.5, 0.5]]}}, "values": {"volume_Å3_per_atom": 12.57, "density_g_per_cm3": 6.16, "band_gap_eV": 1.79, "least_direct_gap_eV": 1.88, "magnetic_order": "none"}, "measured": ["Measured at 298 K, in space group P4mm: a = 3.990 Å and c = 4.023 Å (Aimi et al., Journal of the Ceramic Society of Japan, 2020; COD 1559964). The relaxed volume is 1.9% smaller. The relaxed crystal is more symmetric than the measured one: its cell's shape differs by strains of up to 0.6%, and its atoms are displaced by up to 0.11 Å."], "notes_on_the_results": {"notes": ["Relaxed BaTiO₃: space group Pm-3m, 5 atoms in the primitive cell, 12.57 Å³ per atom, 6.16 g/cm³", "Neighbours: Ba has 12 O at 2.81 Å [BaO₁₂ cuboctahedron]. Ti has 6 O at 1.99 Å [TiO₆ octahedron]. O has 2 Ti at 1.99 Å (180° apart) and 4 Ba at 2.81 Å. The shortest Ba–Ti distance is 3.44 Å, Ba–Ba 3.98 Å and Ti–Ti 3.98 Å.", "Elemental O couldn't be calculated in AM05, so there is no formation energy.", "Magnetism: no moments survive from a start with parallel spins.", "Band gap (AM05): 1.79 eV, indirect, from R to Γ. The least direct gap is 1.88 eV, at Γ."]}, "run_times": {"this_calculation": ["The learned potential PET-MAD, first guess at the structure, which DFT may not use (5 atoms): 10 s on 4 vCPUs (AMD EPYC).", "VASP, AM05 single point, 2 runs (5 atoms): 14 s (500 k-points) and 22 s (5×5×5 k-mesh, spin-polarised, light settings) on 16 vCPUs.", "The learned potential PET-OMat, finite-difference Hessian to precondition DFT's relaxation (5 atoms): 8 s on 4 vCPUs (AMD EPYC).", "VASP, AM05 relaxation (5 atoms, 5×5×5 k-mesh, 3 steps): 30 s on 16 vCPUs (AMD EPYC).", "VASP, AM05 single point with band energies (5 atoms, 128 k-points, bands at 49 k-points): 22 s on 16 vCPUs (Intel Xeon).", "Together these used 25 vCPU-minutes."]}}